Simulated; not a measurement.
{"formula": "Nd4FeOS6", "space_group": "P6_3mc", "property": "relaxed structure and formation energy", "method": {"name": "r²SCAN", "program": "our DFT code", "known_error": "On compounds of trivalent lanthanides with 4f in the core in our tests, it missed measured volumes by 1.5% and five formation enthalpies by 0.1 eV per atom on average. Its competing phases and elements may have used any of our builds. Put on one zero, their energies agreed within 0.13 meV per atom in nine of ten, but about one magnetic run in fifty ended in another state."}, "notes": ["The hull is built from a list of measured and predicted phases of these elements, in the same method. Most of those were relaxed by a learned potential and then loosely by DFT, which in a few left the potential's cell as it was.", "A label such as Nd1 counts that element's sites, in the structure's order.", "Our list of phases has no other structure of this formula, so none was compared.", "Nd is calculated as trivalent, with its 4f electrons held in the core, so their moment and levels are left out. Its PAW file is pslibrary's, regenerated with an added f projector that was set by agreement with VASP.", "Holding 4f in the core leaves false steps in formation energy from one lanthanide to the next. In our tests against measurement, and relative to La₂O₃, the sesquioxides in plain r²SCAN are bound too weakly by 0.4 eV for each Pr, 0.25 for Nd and 0.1 for Sm, and too strongly by up to 0.1 for Tb to Er and 0.2 for Tm. Gd's and Lu's, with 4f in the valence, are 0.15 and 0.2 too weak on that scale. The steps are smaller in alloys. The energy above the hull mostly cancels these steps. A frozen 4f shell overstates the lanthanides' contraction. In our r²SCAN tests against measured cells, insulators' volumes were typically 2% too large with Pr or Nd and 1 to 2% too small with Dy to Tm, against 0.5% too large with Y, La or Lu.", "r²SCAN can choose the wrong magnetic order, or give one to a crystal that really has none."], "caution": "Some of these results are doubtful; see the notes after them.", "structure": {"cell": {"a": 9.341, "c": 6.719}, "sites": [["Nd", "2b", "1/3", "2/3", 0], ["Nd", "6c", 0.1976, 0.8024, 0.4689], ["Fe", "2a", 0, 0, 0.292], ["O", "2b", "1/3", "2/3", 0.3448], ["S", "6c", 0.1215, 0.8785, 0.0727], ["S", "6c", 0.4691, 0.5309, 0.7478]], "relaxed_in": "r²SCAN", "before_relaxation": {"source": "a calculated one from the Materials Project", "space_group": "P6_3mc", "cell": {"a": 9.376, "c": 6.745}, "sites": [["Nd", "2b", "1/3", "2/3", 0], ["Nd", "6c", 0.1972, 0.8028, 0.4756], ["Fe", "2a", 0, 0, 0.306], ["O", "2b", "1/3", "2/3", 0.3489], ["S", "6c", 0.1229, 0.8771, 0.0728], ["S", "6c", 0.4686, 0.5314, 0.7508]]}}, "values": {"formation_energy_eV_per_atom": -2.252, "energy_above_hull_meV_per_atom": 37, "band_gap_eV": 0.75, "gap_is_direct": false, "least_direct_gap_eV": 0.8, "density_g_per_cm3": 5.5, "volume_Å3_per_atom": 21.16, "magnetic_order_without_4f_moments": "ferromagnetic", "kind_of_order_is_decided_in_this_method": false, "net_moment_without_4f_moments_μB_per_formula_unit": 4.0, "dimensions_of_bonding": 3, "is_polar": true, "nearest_neighbours_Å": {"Nd–O": 2.32, "Fe–S": 2.46, "Nd–S": 2.77}, "neighbours": {"Nd1": "1 O at 2.32 Å and 6 S (3 at 2.77 and 3 at 3.46 Å) [3 more S at 3.60 Å]", "Nd2": "1 O at 2.35 Å, 7 S at 2.88 to 3.20 Å and 1 Fe at 3.41 Å", "Fe": "6 S (3 at 2.46 and 3 at 2.72 Å), 2 Fe at 3.36 Å and 3 Nd at 3.41 Å [FeS₆ octahedron, uneven bonds, angles 77 to 97°]", "O": "4 Nd (1 at 2.32 and 3 at 2.35 Å)", "S1": "2 Fe at 2.46 and 2.72 Å and 4 Nd (2 at 2.88, 1 at 2.93 and 1 at 3.46 Å)", "S2": "5 Nd (1 at 2.77, 2 at 2.89 and 2 at 3.20 Å)"}, "shortest_distances_of_other_pairs_Å": {"Nd–Nd": 3.81}, "lowest_mixture_of_other_formulas": [{"formula": "Nd2S3", "space_group": "Pnma", "share_of_atoms": 0.625, "formation_energy_eV_per_atom": -2.39, "structure_is_from": "the Materials Project"}, {"formula": "Nd2O2S", "space_group": "P-3m1", "share_of_atoms": 0.208, "formation_energy_eV_per_atom": -3.376, "structure_is_from": "the Materials Project"}, {"formula": "FeS", "space_group": "P4/nmm", "share_of_atoms": 0.167, "formation_energy_eV_per_atom": -0.55, "structure_is_from": "the Materials Project"}], "energy_above_that_mixture_meV_per_atom": 37}, "measured": ["Measurements find no magnetic order, down to 2 K, by magnetisation measurements, on a single crystal (Lin et al., Journal of Solid State Chemistry, 2015). The calculation holds the 4f electrons of Nd in the core, and so leaves out their moments."], "notes_on_the_results": {"notes": ["DFT reaches this structure both by itself and after a learned potential has taken the relaxation's first steps. No distortion of lower symmetry was looked for, except any that an order of spins or orbitals brings, so the crystal may be unstable against one.", "Through its 1 O and 6 S, Nd1 shares edges with 12 Nd, and corners with 6 Fe. Through its 1 O and 7 S, Nd2 shares faces with 2 Nd and 1 Fe, edges with 8 Nd and 1 Fe, and corners with 6 Nd and 1 Fe. Through its 6 S, Fe shares faces with 3 Nd and 2 Fe, edges with 3 Nd, and corners with 9 Nd.", "The formation energy is relative to double hcp Nd, ferromagnetic bcc Fe, O₂ molecules and orthorhombic S₈.", "The relaxed crystal is itself among the listed phases, one from the Materials Project, and the Materials Project or the COD lists a sample in its space group.", "The magnetic order is undecided, since an order that lay near or below parallel spins in rougher runs has no final run on this structure.", "A distortion to a lower symmetry strains the crystal by up to 0.8% and shifts atoms by up to 0.09 Å, which is averaged out in the structure that is given. Before that averaging, half of Fe has 6 S at 2.44 to 2.78 Å and half has 6 S at 2.43 to 2.86 Å.", "The band gap is indirect, from a point near k = (0.32, 0.01, 0.46) to M. Both edges of the gap belong to the minority spin. The least direct gap within one spin lies at M. Here k is in the reciprocal axes of the conventional cell.", "Without a U, the gap in r²SCAN of a compound with moments on an open d shell can be several times too narrow."]}, "run_times": {"relaxation_and_ground_state": ["The learned potential PET-OMat, first guess at the structure, which DFT may not use (24 atoms): 12 s on 4 vCPUs (AMD EPYC).", "Our DFT code, r²SCAN single point, 2 runs (24 atoms, 36 k-points, spin-polarised): 85 s to 1.8 min each on 4 vCPUs (AMD EPYC).", "Our DFT code, r²SCAN single point, 8 runs (spin-polarised): from 29 s (24 atoms, 80 k-points, light settings) to 2.4 min (48 atoms, 108 k-points, light settings) on 16 vCPUs (AMD EPYC), summing to 7.8 min.", "Our DFT code, r²SCAN relaxation, 5 runs (24 atoms, spin-polarised): from 2.3 min (36 k-points, 7 steps) to 8.6 min (54 k-points, 16 steps) on 16 vCPUs (AMD EPYC), summing to 21 min.", "Our DFT code, r²SCAN single point, 14 runs: from 17 s (24 atoms, 150 k-points, light settings) to 4.0 min (48 atoms, 48 k-points, spin-polarised) on 16 vCPUs (AMD EPYC), summing to 25 min.", "Our DFT code, r²SCAN relaxation, 6 runs (48 atoms, spin-polarised): from 88 s (24 k-points, 6 steps) to 9.2 min (24 k-points, 17 steps) on 16 vCPUs (AMD EPYC), summing to 19 min.", "Our DFT code, r²SCAN single point with band energies, 2 runs (24 atoms, 80 k-points, spin-polarised): 92 s (bands at 63 k-points) and 1.8 min (bands at 106 k-points) on 16 vCPUs (AMD EPYC).", "Together these used 21 vCPU-hours."]}}